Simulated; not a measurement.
{"formula": "Pd9PtIn2", "space_group": "P4/mmm", "property": "electric field gradients and quadrupole couplings", "method": {"name": "r²SCAN", "program": "our DFT code", "known_error": "These runs use's own PAW data, which differ from the ground state's."}, "notes": ["The gradients are for atoms at rest. Vzz is the tensor's principal value of largest size. A coupling is the size of eQVzz/h, for the isotope's tabulated quadrupole moment Q (Stone, IAEA, INDC(NDS)-0833, 2021). A site's number counts its element's sites in the structure's order.", "Spin–orbit coupling is left out, which can move the gradients at and beside Pt and In. In our tests it moved some heavy elements' by next to nothing, and Bi's in Bi₂Se₃ by over half.", "At Pd1, Pd2, Pd3 and Pd4, a coarser mesh of k-points may change the gradient by up to a quarter, or by 0.04 × 10²¹ V/m² where it is small.", "We haven't compared a gradient at Pt with measurement, so the known error doesn't cover it."], "caution": "Some of these results are doubtful; see the notes after them.", "structure": {"cell": {"a": 3.966, "c": 11.909}, "sites": [["Pd", "1a", 0, 0, 0], ["Pd", "2e", 0, 0.5, 0.5], ["Pd", "2g", 0, 0, 0.3307], ["Pd", "4i", 0, 0.5, 0.1637], ["Pt", "1c", 0.5, 0.5, 0], ["In", "2h", 0.5, 0.5, 0.3312]], "relaxed_in": "r²SCAN", "starting_structure": "a calculated one from the Alexandria database"}, "values": {"sites": {"Pd1": {"Vzz_1e21_V_per_m2": -1.88, "asymmetry": 0.0, "isotope": "105Pd", "quadrupole_coupling_size_MHz": 30.0, "highest_NQR_line_MHz": 9.01}, "Pd2": {"Vzz_1e21_V_per_m2": -4.86, "asymmetry": 0.1, "isotope": "105Pd", "quadrupole_coupling_size_MHz": 77.6, "highest_NQR_line_MHz": 23.2}, "Pd3": {"Vzz_1e21_V_per_m2": -4.57, "asymmetry": 0.0, "isotope": "105Pd", "quadrupole_coupling_size_MHz": 72.9, "highest_NQR_line_MHz": 21.9}, "Pd4": {"Vzz_1e21_V_per_m2": -2.06, "asymmetry": 0.53, "isotope": "105Pd", "quadrupole_coupling_size_MHz": 32.8, "highest_NQR_line_MHz": 9.39}, "Pt": {"Vzz_1e21_V_per_m2": -7.46, "asymmetry": 0.0, "Vzz_axis": "along c"}, "In": {"Vzz_1e21_V_per_m2": null}}}, "ground_state": {"method": "r²SCAN", "program": "our DFT code", "energy_above_hull_meV_per_atom": 21, "magnetic_order": "none"}, "notes_on_the_results": {"notes": ["In 10²¹ V/m², Vzz comes out as −0.41 (asymmetry 0.00) at In. That isn't given as a value, since it changes much with the k-points.", "By Löwdin's projections in our DFT code, Pt's d orbitals hold 9.03 electrons, and dxy + dx²−y² − (dxz + dyz)/2 − dz² is −0.09, with z along the axis of Vzz. These counts move charge from anions to cations, so they compare only between sites with like neighbours, and to about 0.03 electron. A positive imbalance makes Vzz more positive, but uneven p orbitals, which aren't counted, often outweigh it.", "The gradient at Pd1, Pd2, Pd3, Pd4 and Pt is what is left of large parts that cancel. In our repeats of gradients over 0.3 × 10²¹ V/m² that passed our other checks, our DFT code's and VASP's sizes differed by over a quarter at 3 of 36 sites of Pd."]}, "run_times": {"this_property": ["Our DFT code, r²SCAN single point with electric field gradients (12 atoms, 1,014 k-points): 90 s on 4 vCPUs (Intel Xeon).", "Our DFT code, r²SCAN single point with electric field gradients on a coarser k-mesh as a check (12 atoms, 486 k-points): 47 s on 4 vCPUs (Intel Xeon).", "Our DFT code, r²SCAN single point (12 atoms, 486 k-points): 42 s on 4 vCPUs (AMD EPYC).", "Together these used 12 vCPU-minutes."]}}